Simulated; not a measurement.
{"formula": "Tl4CeBi3Se8", "space_group": "R-3m", "property": "altermagnetism and spin splitting", "method": {"name": "r²SCAN+rVV10", "program": "dft", "known_error": "Its classing of a given order agreed with a second analysis for all 137 antiferromagnets in our tests, so it is as sure as the calculated order and structure."}, "notes": ["These values belong to the calculated collinear order, which may well not be the real one, and another order would have others.", "The values leave out spin–orbit coupling.", "The remaining notes are on the crystal's structure and ground state.", "r²SCAN leaves the 4f electron of trivalent Ce at the Fermi level, which can make an insulator a metal. A partly filled 4f shell has several states in r²SCAN, and a calculation can end in one that is up to 0.1 eV per atom above the lowest.", "Beside the open 4f shell of trivalent Ce, Eu or Yb, the gap in r²SCAN+rVV10 usually opens at the 4f levels, and was 4 to 8 times too narrow in our tests on five oxides.", "With spin–orbit coupling a gap in r²SCAN+rVV10 is usually too narrow, so it needn't be nearer the real one than the gap without.", "r²SCAN+rVV10 can choose the wrong magnetic order, or give one to a crystal that really has none."], "caution": "The crystal's structure or ground state is in some doubt; see the notes after the results.", "values": {"is_altermagnet": false, "largest_spin_moment_within_a_sphere_μB": 1.01}, "structure": {"cell": {"a": 8.54, "c": 22.703}, "sites": [["Tl", "3a", 0, 0, 0], ["Tl", "9e", 0.5, 0, 0], ["Ce", "3b", 0, 0, 0.5], ["Bi", "9d", 0.5, 0, 0.5], ["Se", "6c", 0, 0, 0.2393], ["Se", "18h", 0.1671, 0.8329, 0.5722]], "relaxed_in": "r²SCAN+rVV10", "starting_structure": "a calculated one from the Alexandria database"}, "ground_state": {"method": "r²SCAN+rVV10", "program": "dft", "energy_above_hull_meV_per_atom": 2, "magnetic_order": "antiferromagnetic", "kind_of_order_is_decided_in_this_method": false}, "notes_on_the_results": {"notes": ["In the calculated order, spins are opposed in 2/3 of the Ce–Ce pairs at 8.54 Å and in 1/3 at 9.03 Å. The real crystal's pattern can be another.", "It isn't an altermagnet, since a translation takes one spin's atoms to the other's, which makes the two spins' bands the same at every k-point. None of the orders that were searched is one.", "The remaining notes are on the crystal's structure and ground state.", "The magnetic order is undecided, since the lowest states are too close to rank with confidence. The spins lie 8.5 Å or more apart and hardly couple, so they would be paramagnetic at all but the lowest temperatures."]}}